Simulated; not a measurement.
{"formula": "Cs", "space_group": "Fm-3m", "property": "surface energy and work function", "of": {"face": "(1 1 1)", "termination": "Cs, with Cs at 4.58 Å beneath it as cut"}, "method": {"name": "r²SCAN on a slab", "program": "dft", "known_error": "In our r²SCAN tests, work functions were 0.2 eV too low on average and up to 0.7 (37 faces of 16 crystals), and five elements' mean surface energies within 21% of measurement; compounds' are untested."}, "notes": ["The surface stress is rough: in our test on one face of a metal, it went from 0.8 to 1.9 N/m with the mesh and the thickness.", "The cut breaks 11.0 Cs–Cs (5.60 Å) bonds per nm², for the two new faces together.", "The slab is bare and stoichiometric. A learned potential (PET-OMat) chose its cut and starting positions, from which r²SCAN relaxed it. A reconstruction may have been missed, and no other thickness was tried."], "caution": "Some of these results are doubtful; see the notes after them.", "values": {"surface_energy_J_per_m2": 0.066, "work_function_eV": 2.07, "tensile_surface_stress_averaged_over_directions_N_per_m": 0.0, "outer_atoms_move_out_from_slab_middle_A": {"Cs": 0.0}}, "measured": ["Measured on Cs (bcc, Im-3m): work function 1.9 eV (single crystal, (111) face)."], "structure": {"cell": {"a": 7.926}, "sites": [["Cs", "4a", 0, 0, 0]], "relaxed_in": "r²SCAN", "starting_structure": "a calculated one from the Materials Project", "slab": {"atoms": 3, "thickness_A": 13.7, "surface_cell": {"a": 5.6, "b": 5.6, "gamma": 120.0}}}, "ground_state": {"method": "r²SCAN", "program": "dft", "energy_above_hull_meV_per_atom": 0, "magnetic_order": "none"}, "notes_on_the_results": {"notes": ["Those differ slightly, which adds to the error of any difference between the runs, and can by itself fail a check.", "The surface energy is so low that long-range dispersion forces, which r²SCAN lacks, may add much to it.", "The atoms of so soft a crystal can stay where the learned potential left them, with forces under the limit, so the outer atoms' moves are unsure.", "Another cut of this face, which the learned potential puts about as low or lower, wasn't calculated to the end or failed a check."]}, "run_times": {"this_property": ["The learned potential PET-OMat, first guess at the structure, which DFT may not use (1 atom): 8 s on 4 vCPUs (AMD EPYC).", "The learned potential PET-OMat, screening and relaxations of candidate slabs, 3 runs (at most 112 atoms): from 12 s (1 face) to 30 s (7 faces) on 16 vCPUs (AMD EPYC), summing to 60 s.", "r²SCAN relaxation in a fixed cell, 2 runs (49 k-points, cell with vacuum): 9 s (3 atoms, 2 steps) and 17 s (4 atoms, 4 steps) on 4 vCPUs (AMD EPYC).", "r²SCAN relaxation in a fixed cell, 4 runs (cell with vacuum): from 14 s (6 atoms, 35 k-points, 5 steps) to 32 s (12 atoms, 21 k-points, 5 steps) on 16 vCPUs (AMD EPYC), summing to 96 s.", "r²SCAN single point (3 atoms, 100 k-points, cell with vacuum): 6 s on 4 vCPUs (AMD EPYC).", "r²SCAN single point, 9 runs: from 14 s (1 atom, 1,500 k-points) to 39 s (8 atoms, 50 k-points, cell with vacuum) on 4 vCPUs (AMD EPYC), summing to 4.0 min.", "r²SCAN single point, 2 runs (cell with vacuum): 12 s (6 atoms, 60 k-points) and 27 s (12 atoms, 40 k-points) on 16 vCPUs (AMD EPYC).", "Together these used 71 vCPU-minutes.", "These runs were for 6 cuts of its faces together."]}}